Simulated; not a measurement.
{"material": "amorphous Ge₂₀Se₄₈Te₃₂", "nominal_atomic_percent": {"Ge": 20.0, "Se": 48.0, "Te": 32.0}, "how_its_cells_were_made": "A learned potential (a NEP) cooled 6 melts of about 100 atoms (starting temperature 1200 K) at 0.7 K/ps, under 0.3 GPa, and another, PET-MAD, annealed them. VASP, in r²SCAN+rVV10 without spin, then relaxed each glass's atoms and volume at 0 K. The melts were cooled under a load, which was chosen to bring six trial glasses near their measured densities. So fast a quench leaves more disorder than a real glass has, and the composition may really crystallise or unmix.", "cell": "Number 1 of 6. One cell's values scatter about the glass's.", "atoms_in_the_cell": {"Ge": 20, "Se": 48, "Te": 32}, "structure": {"method": "A learned potential's quench, last relaxed in r²SCAN+rVV10 by our DFT code.", "cubic_cell_side_angstrom": 14.892, "positions_angstrom": {"Ge": [[7.7, 2.05, 7.49], [7.26, 0.51, 14.1], [1.63, 11.34, 0.43], [5.14, 6.03, 1.18], [10.04, 4.29, 9.21], [2.3, 7.29, 14.61], [12.97, 5.33, 12.38], [0.82, 6.2, 11.33], [8.9, 13.49, 8.4], [1.25, 2.29, 2.5], [1.12, 14.2, 10.61], [7.9, 13.32, 11.94], [9.7, 2.38, 0.91], [2.98, 11.51, 11.82], [9.61, 9.4, 1.81], [2.34, 14.0, 1.88], [13.06, 2.24, 2.14], [11.08, 12.06, 1.05], [6.78, 3.93, 14.69], [10.89, 11.53, 10.95]], "Se": [[11.93, 9.9, 1.63], [5.55, 2.13, 13.82], [2.83, 5.45, 1.11], [8.24, 2.82, 9.69], [8.7, 9.88, 9.04], [11.98, 6.84, 3.7], [0.28, 12.2, 9.69], [9.85, 3.95, 2.67], [9.22, 0.35, 6.79], [9.47, 6.59, 9.13], [8.81, 7.59, 0.43], [14.65, 3.85, 1.46], [10.87, 13.63, 9.76], [2.75, 13.84, 12.28], [7.9, 3.81, 5.88], [2.55, 3.23, 4.19], [6.39, 4.26, 2.13], [12.78, 11.35, 12.35], [11.1, 4.16, 7.08], [8.7, 9.11, 3.98], [11.84, 1.6, 0.19], [0.27, 13.21, 1.07], [14.16, 0.53, 11.32], [0.07, 7.9, 0.34], [5.62, 7.29, 9.97], [3.75, 12.29, 1.0], [11.47, 13.77, 2.65], [2.77, 1.27, 0.99], [2.36, 11.04, 9.56], [4.07, 8.93, 14.78], [2.34, 0.43, 8.81], [6.18, 13.37, 13.57], [5.17, 10.72, 12.02], [6.92, 13.44, 9.75], [8.74, 11.51, 1.19], [1.31, 10.43, 13.15], [11.03, 9.65, 9.54], [9.02, 11.31, 12.38], [2.76, 7.11, 12.24], [5.89, 5.93, 13.8], [12.17, 5.88, 14.53], [14.5, 0.73, 3.28], [9.01, 3.73, 13.98], [8.97, 0.49, 12.47], [13.61, 7.35, 11.28], [1.43, 6.1, 9.0], [0.21, 4.26, 12.52], [8.18, 0.63, 1.41]], "Te": [[8.69, 11.33, 6.95], [0.41, 3.91, 5.87], [2.33, 3.7, 8.75], [6.45, 12.87, 4.05], [5.4, 9.8, 9.42], [11.39, 3.56, 11.31], [0.24, 0.75, 7.33], [2.67, 14.11, 4.55], [3.2, 7.74, 5.82], [11.45, 2.62, 4.09], [5.67, 9.19, 6.42], [5.25, 1.19, 7.51], [12.93, 13.08, 6.29], [5.22, 0.47, 4.22], [4.25, 5.08, 6.34], [6.72, 5.55, 7.4], [0.09, 12.04, 4.73], [13.4, 5.08, 7.88], [0.93, 9.46, 2.13], [5.17, 1.33, 10.35], [4.08, 3.82, 10.9], [9.82, 6.95, 4.93], [4.32, 11.47, 5.32], [0.74, 6.33, 4.37], [5.31, 8.44, 2.05], [1.25, 10.08, 6.36], [10.83, 12.34, 4.7], [7.94, 6.97, 11.13], [10.56, 7.63, 13.52], [13.96, 2.36, 9.29], [13.82, 8.18, 5.19], [12.17, 13.25, 13.88]]}}, "density": {"method": "The volume that VASP's r²SCAN+rVV10 gave after the learned potential's quench.", "known_error": "It was about 4% under the measured density in 32 chalcogenide glasses and films.", "g_per_cm3": 4.69}, "thermal_conductivity": {"method": "Calculated by the harmonic theory of Allen and Feldman, in r²SCAN+rVV10 without spin, by our plane-wave PAW DFT code. That relaxed the cell's atoms again at its volume, to 0.003 eV/Å, and found its force constants by perturbation theory, at 300 eV and Γ. They were interpolated to 4×4×4 wavevectors. The long-ranged forces of the Born charges are left out in this cell, where the filled and empty levels at that k-point, which may be a defect's, lie within 0.5 eV, and the levels there are smeared by 0.05 eV. A mode's diffusivity sums its couplings to the others by the heat flux, and we gave that sum's delta function a Gaussian's standard deviation of 0.33 meV, which is four spacings of the lower half of the modes. The modes have Bose–Einstein statistics, and the structure is frozen at every temperature. Anharmonicity, the long free paths of sound waves, any electrons' heat and a film's interfaces are left out.", "known_error": "It usually reads low, and it failed its check on changes. For about 35 chalcogenide glasses and films at room temperature, it gave a median of about 0.75 of the measured value, and 0.6 to 1.15 for eight in ten. Most bulk selenides read about 0.7, as did Ge₂Sb₂Te₅, the best-measured film, while one laboratory's films and two Te-rich glasses mostly read high. It followed the changes among bulk Ge–Ga–Se glasses, but among like tellurides it did worse than assuming none. Other temperatures are unchecked, and many such glasses soften or crystallise below 600 K.", "at_300_k_w_per_m_k": 0.126, "along_x_y_and_z_at_300_k_w_per_m_k": [0.135, 0.13, 0.114], "by_temperature_w_per_m_k": {"100 K": 0.118, "150 K": 0.123, "200 K": 0.125, "250 K": 0.126, "300 K": 0.126, "400 K": 0.127, "500 K": 0.127, "600 K": 0.127}}, "run_times": ["r²SCAN+rVV10 relaxation, perturbation theory and Allen–Feldman sums in our DFT code (100 atoms): 3,045 s on 16 vCPUs (AMD EPYC)."]}